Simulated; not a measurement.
{"title": "Zn(CH₃)₂(g) → ZnCH₃* + CH₃*, at two bonded surface atoms (bare In and bare P) on InP(110)", "sort": "dissociative adsorption", "process": "epitaxy on InP from the vapour, or its doping, pretreatment or contamination", "equation": "Zn(CH₃)₂(g) → ZnCH₃* + CH₃*", "surface": "InP(110): unreconstructed, and the face of cleavage rather than the usual one of growth. It is clean. The site is two bonded surface atoms (In and P), which are bare. In the equation, * marks a group on the surface.", "molecules": ["dimethylzinc"], "series": [{"series": "dissociative adsorption, as the face changes (reaction: Zn(CH₃)₂(g) → ZnCH₃* + CH₃*; crystal: InP; cover of the other sites: none)", "what_changes": "the face", "here": "(110), at two bonded surface atoms (bare In and bare P)"}, {"series": "dissociative adsorption, as the reaction changes (crystal: InP; face: (110); cover of the other sites: none; at two bonded surface atoms (bare In and bare P))", "what_changes": "the reaction", "here": "Zn(CH₃)₂(g) → ZnCH₃* + CH₃*"}, {"series": "dissociative adsorption, as the crystal changes (reaction: Zn(CH₃)₂(g) → ZnCH₃* + CH₃*; face: (110); cover of the other sites: none; site: two bonded surface atoms)", "what_changes": "the crystal", "here": "InP, at two bonded surface atoms (bare In and bare P)"}, {"series": "dissociative adsorption, as the site changes (reaction: Zn(CH₃)₂(g) → ZnCH₃* + CH₃*; crystal: InP; face: (110); cover of the other sites: none)", "what_changes": "the site", "here": "at two bonded surface atoms (bare In and bare P)"}], "method": {"slab": "The slab has 5 atomic layers, and was built at the bulk's r²SCAN+rVV10 lattice constants. Its lowest layer is held, as is the underside's ending of H. The top's reconstruction and cover were chosen, and weren't tested against others. For this record DFT relaxed all but the 24 held atoms of the slab's 72 (In₃₀P₃₀H₁₂), in a periodic cell of 12.49 by 11.77 Å at 90° (1.47 nm²) that is 27.5 Å high.", "dft": "Plane-wave PAW DFT in our DFT code, with a cutoff of 510 eV (around which the plane waves fade out), a 2×2 mesh of k-points shifted from Γ by 0.5 and 0.5 of a step, Gaussian smearing of 0.02 eV and a dipole correction. Each gas is one molecule in a box, at the same cutoff. Structures were converged on r²SCAN+rVV10's own forces, to 0.03 eV/Å unless a doubt says otherwise, by our optimiser, in which a learned potential only chooses the next point. Each energy is then a single point with a search for lower electronic states, magnetic ones included. The values in HSE06-D3(BJ), rev-vdW-DF2, RPBE and ωB97M-V are such single points on r²SCAN+rVV10's structures, and not those methods' own minima or saddles. RPBE has no dispersion term, so can put a state that dispersion binds, as it does a large adsorbed molecule, far too high.", "search": "Paths were searched with the potential PET-MAD (PET-MAD-S 1.6, learned from r²SCAN without spin), with D3(BJ) added. From 2 choices of reacting atoms it relaxed 106 poses with the bonds half made, tried to climb from 18 of them to saddles, and drove the bonds from 10 other starts, and found 21 paths, repeats included. The choices were of these sorts: ZnCH₃ goes to the In atom and CH₃ to the P atom; ZnCH₃ goes to the P atom and CH₃ to the In atom. 3 of the lowest paths were then tried in DFT. The record gives one that runs downhill from the gas if there is one, and otherwise the lowest, preferring those without side reactions. Each saddle has a negative curvature in DFT, and was followed down on both sides. A lower path, or another reaction altogether, may exist. Any barrier between the gas and the path's start wasn't searched for in DFT.", "zero_point_terms": "They are harmonic, from the vibrations of 15 atoms at and around the reacting bonds, with all the others held. Each is for r²SCAN+rVV10's own states, and needn't suit a method whose value is between others.", "warnings": "The optimiser's points go through the program's interface for dynamics, which can warn of a trajectory's energy whenever the search jumps to an unrelated structure. A real change of electronic state at a given structure shows against its single point, and is then listed as a doubt."}, "known_errors": ["This sort of step missed our check against measurements. Against 3 measured activation energies of hydrides' and HCl's sticking on Si(001) and Ge(001), with zero-point terms added and the lowest of our mechanisms for each, r²SCAN+rVV10 was off by 0.33 eV on average (98% of their mean size), and too low in each. On the same structures the error was 0.26 eV (77%) in HSE06-D3(BJ), 0.21 eV (62%) in rev-vdW-DF2, 0.19 eV (57%) in RPBE. An apparent activation energy of sticking is only a rough measure of the saddle's energy from the gas.", "In 94 random steps of this kind, a second search with two to four times the tries found a path more than 0.1 eV lower, or one with no barrier, in 6, where barriers averaged 1.0 eV. Six slower ones hadn't ended, and neither search can find a mechanism that wasn't among its routes.", "On our structures, mostly of non-metals, VASP's single points repeated 133 of r²SCAN+rVV10's barriers to 0.008 eV on average (1% of their mean size), and 159 reaction energies to 0.012 eV (1%). A finer k-mesh moved such values by under 0.01 eV on average (under 1%), and by 0.17 eV at most.", "Energies are electronic ones, extrapolated to no smearing, with no zero-point, thermal or entropy terms and no spin–orbit coupling. They hold for this slab and coverage, and the slab's size wasn't varied for this case."], "reacting_bonds": {"site_and_mechanism": "ZnCH₃ goes to the P atom and CH₃ to the In atom", "bonds_to_form": ["Zn73–P4", "C74–In8"], "bonds_to_break": ["Zn73–C74"]}, "outcome": "One saddle was found on the path.", "values": [{"quantity": "barrier", "definition": "The energy of the saddle less that of the path's start.", "eV": {"r²SCAN+rVV10": 0.42, "HSE06-D3(BJ)": 0.42, "rev-vdW-DF2": 0.33, "RPBE": 0.08, "ωB97M-V": 0.45}, "agreement": "The slab's 4 methods with dispersion span 0.12 eV, or 29% of r²SCAN+rVV10's value.", "zero_point_term_to_add_eV": {"r²SCAN+rVV10": 0.02}}, {"quantity": "saddle's energy from the gas", "definition": "The energy of the saddle less that of the reactants apart. It's negative where the saddle lies below the gas's level.", "eV": {"r²SCAN+rVV10": -0.57, "HSE06-D3(BJ)": -0.63, "rev-vdW-DF2": -0.29, "RPBE": 0.4, "ωB97M-V": -0.51}, "agreement": "The slab's 4 methods with dispersion agree on the sign, and span 0.34 eV, or 60% of r²SCAN+rVV10's value. RPBE, without dispersion, has the opposite sign to r²SCAN+rVV10.", "zero_point_term_to_add_eV": {"r²SCAN+rVV10": 0.03}}, {"quantity": "reverse barrier", "definition": "The energy of the saddle less that of the path's end.", "eV": {"r²SCAN+rVV10": 0.76, "HSE06-D3(BJ)": 0.85, "rev-vdW-DF2": 0.79, "RPBE": 0.76, "ωB97M-V": 0.85}, "agreement": "The slab's 4 methods with dispersion span 0.09 eV, or 12% of r²SCAN+rVV10's value.", "zero_point_term_to_add_eV": {"r²SCAN+rVV10": -0.01}}, {"quantity": "largest rise", "definition": "Each method's own largest rise from one state to a later one, between the reactants and the products, among the states that it calculated. In r²SCAN+rVV10 it's from the path's start to the saddle.", "eV": {"r²SCAN+rVV10": 0.42, "HSE06-D3(BJ)": 0.42, "rev-vdW-DF2": 0.33, "RPBE": 0.4, "ωB97M-V": 0.45}, "agreement": "The slab's 4 methods with dispersion span 0.12 eV, or 29% of r²SCAN+rVV10's value.", "zero_point_term_to_add_eV": {"r²SCAN+rVV10": 0.02}}, {"quantity": "adsorption energy", "definition": "The energy of the path's start less that of the reactants apart. It's negative where the gas binds, before it reacts. Only places near the reacting sites were searched.", "eV": {"r²SCAN+rVV10": -0.99, "HSE06-D3(BJ)": -1.05, "rev-vdW-DF2": -0.62, "RPBE": 0.32, "ωB97M-V": -0.95}, "agreement": "The slab's 4 methods with dispersion agree on the sign, and span 0.43 eV, or 43% of r²SCAN+rVV10's value. RPBE, without dispersion, has the opposite sign to r²SCAN+rVV10.", "zero_point_term_to_add_eV": {"r²SCAN+rVV10": 0.01}}, {"quantity": "reaction energy", "definition": "The energy of the path's end less that of the reactants apart. It's negative where the step releases energy. The product is the minimum in which this path ends, and may not be the lowest.", "eV": {"r²SCAN+rVV10": -1.33, "HSE06-D3(BJ)": -1.48, "rev-vdW-DF2": -1.08, "RPBE": -0.36, "ωB97M-V": -1.36}, "agreement": "The slab's 4 methods with dispersion agree on the sign, and span 0.40 eV, or 30% of r²SCAN+rVV10's value. RPBE, without dispersion, has the same sign as r²SCAN+rVV10.", "zero_point_term_to_add_eV": {"r²SCAN+rVV10": 0.04}}], "rate_constants": {"about": "log₁₀ of rates in s⁻¹ over one saddle at one site, by harmonic transition-state theory. Each takes its method's energies, and r²SCAN+rVV10's quantum vibrations of the atoms that the zero-point terms cover, with those under 50 cm⁻¹ raised to that. The spread is that of the methods with dispersion. It isn't the whole error, since tunnelling, other paths, anharmonic motion and the other atoms' entropy are left out. None is given where a barrier is too low for the theory, or from a molecule that the method binds by under 3kT. They haven't been checked against measurements, and aren't rates of growth or etching.", "tables": [{"of": "From the gas over the saddle. It's for a free site and an ideal gas at 1 Torr, and holds while adsorbed molecules mostly desorb again. None is given where they would mostly fill the site.", "rates": [{"celsius": 400, "log10_per_second": {"r²SCAN+rVV10": null, "HSE06-D3(BJ)": null, "rev-vdW-DF2": 3.2, "RPBE": -1.9, "ωB97M-V": null}}, {"celsius": 550, "log10_per_second": {"r²SCAN+rVV10": null, "HSE06-D3(BJ)": null, "rev-vdW-DF2": 3.0, "RPBE": -1.2, "ωB97M-V": 4.4}}, {"celsius": 700, "log10_per_second": {"r²SCAN+rVV10": 4.4, "HSE06-D3(BJ)": null, "rev-vdW-DF2": 2.9, "RPBE": -0.7, "ωB97M-V": 4.0}}]}, {"of": "From the path's start over the saddle. The molecule can desorb instead, so this doesn't rank gases by how readily they react.", "rates": [{"celsius": 400, "log10_per_second": {"r²SCAN+rVV10": 9.6, "HSE06-D3(BJ)": 9.6, "rev-vdW-DF2": 10.3, "RPBE": null, "ωB97M-V": 9.4}, "spread_in_decades": 0.9}, {"celsius": 550, "log10_per_second": {"r²SCAN+rVV10": 10.2, "HSE06-D3(BJ)": 10.2, "rev-vdW-DF2": 10.8, "RPBE": null, "ωB97M-V": 10.1}, "spread_in_decades": 0.7}, {"celsius": 700, "log10_per_second": {"r²SCAN+rVV10": 10.6, "HSE06-D3(BJ)": 10.6, "rev-vdW-DF2": 11.1, "RPBE": null, "ωB97M-V": 10.5}, "spread_in_decades": 0.6}]}, {"of": "Backwards from the path's end over the saddle.", "rates": [{"celsius": 400, "log10_per_second": {"r²SCAN+rVV10": 6.7, "HSE06-D3(BJ)": 6.0, "rev-vdW-DF2": 6.4, "RPBE": 6.6, "ωB97M-V": 5.9}, "spread_in_decades": 0.8}, {"celsius": 550, "log10_per_second": {"r²SCAN+rVV10": 7.7, "HSE06-D3(BJ)": 7.1, "rev-vdW-DF2": 7.5, "RPBE": 7.7, "ωB97M-V": 7.1}, "spread_in_decades": 0.6}, {"celsius": 700, "log10_per_second": {"r²SCAN+rVV10": 8.4, "HSE06-D3(BJ)": 7.9, "rev-vdW-DF2": 8.2, "RPBE": 8.4, "ωB97M-V": 7.9}, "spread_in_decades": 0.5}]}]}, "states": {"about": "All of these are r²SCAN+rVV10's, unless a key names another method. An atom's number is its place in the cell, and a bonded neighbour is any atom within about 1.3 times the sum of the covalent radii, which at a saddle can be a mere contact. Energies count from the surface before the step, with any arriving gas far away. An imaginary wavenumber is from DFT's curvature along a direction that the optimiser's model gave, so its size is a lower limit. A slab's gap and edges are those of the whole thin slab at its k-points, surface states and underside included, so they aren't the material's own. Those points omit Γ, so they can overstate even the slab's gap, and serve only to compare states. Where a molecule has no bound empty level, its LUMO is a state of its box. The dipole is the whole cell's, and is positive where its positive end is on top.", "in_order": [{"state": "the surface before the step", "is": "a minimum", "bonded_neighbours_Å": {"P4": "In7 2.51, In8 2.51, In16 2.57", "In8": "P5 2.51, P4 2.51, P20 2.52"}, "bader_charges_e": {"P4": -0.82, "In8": 0.87}, "gap_eV": {"r²SCAN+rVV10": 1.96, "HSE06-D3(BJ)": 2.37}, "band_edges_from_the_vacuum_eV": {"r²SCAN+rVV10": {"highest_filled": -5.62, "lowest_empty": -3.65}, "HSE06-D3(BJ)": {"highest_filled": -5.82, "lowest_empty": -3.45}}, "dipole_e_Å": -0.02}, {"state": "the arriving gas", "is": "a molecule of ZnC₂H₆", "lengths_Å": {"Zn73–C74": 1.91}, "bonded_neighbours_Å": {"Zn73": "C78 1.91, C74 1.91", "C74": "H77 1.09, H75 1.09, H76 1.09, Zn73 1.91"}, "bader_charges_e": {"Zn73": 0.8, "C74": -0.37}, "homo_lumo_gap_eV": {"r²SCAN+rVV10": 5.88, "HSE06-D3(BJ)": 6.15}}, {"state": "the path's start", "is": "a minimum", "energy_eV": -0.99, "lengths_Å": {"Zn73–P4": 3.74, "C74–In8": 2.77, "Zn73–C74": 1.99}, "bonded_neighbours_Å": {"P4": "In8 2.51, In7 2.52, In16 2.53", "In8": "P4 2.51, P5 2.53, P20 2.54", "Zn73": "C74 1.99, C78 2.02, P10 2.49", "C74": "H77 1.10, H75 1.10, H76 1.10, Zn73 1.99"}, "bader_charges_e": {"P4": -0.84, "In8": 0.96, "Zn73": 0.82, "C74": -0.45, "sum over the atoms from the gas": -0.08}, "gap_eV": {"r²SCAN+rVV10": 2.01, "HSE06-D3(BJ)": 2.44}, "dipole_e_Å": 0.19, "other_bonds_since_the_reactants": "In7–C78 and P10–Zn73 formed"}, {"state": "the saddle", "is": "a saddle", "energy_eV": -0.57, "lengths_Å": {"Zn73–P4": 2.28, "C74–In8": 2.24, "Zn73–C74": 2.56}, "angles_deg": {"C74–Zn73–P4": 106, "Zn73–C74–In8": 75}, "imaginary_wavenumber_per_cm": 52, "bonded_neighbours_Å": {"P4": "Zn73 2.28, In7 2.56, In16 2.59, In8 2.66", "In8": "C74 2.24, P5 2.54, P20 2.55, P4 2.66", "Zn73": "C78 1.93, P4 2.28", "C74": "H76 1.09, H77 1.09, H75 1.10, In8 2.24"}, "bader_charges_e": {"P4": -1.02, "In8": 1.0, "Zn73": 0.75, "C74": -0.46, "sum over the atoms from the gas": 0.01}, "gap_eV": {"r²SCAN+rVV10": 1.98, "HSE06-D3(BJ)": 2.4}, "dipole_e_Å": 0.12}, {"state": "the path's end", "is": "a minimum", "energy_eV": -1.33, "lengths_Å": {"Zn73–P4": 2.23, "C74–In8": 2.17, "Zn73–C74": 5.19}, "bonded_neighbours_Å": {"P4": "Zn73 2.23, In7 2.53, In16 2.57, In8 2.70", "In8": "C74 2.17, P5 2.55, P20 2.59, P4 2.70", "Zn73": "C78 1.92, P4 2.23", "C74": "H76 1.09, H77 1.09, H75 1.09, In8 2.17"}, "bader_charges_e": {"P4": -0.96, "In8": 1.06, "Zn73": 0.71, "C74": -0.37, "sum over the atoms from the gas": -0.02}, "gap_eV": {"r²SCAN+rVV10": 2.02, "HSE06-D3(BJ)": 2.44}, "dipole_e_Å": 0.17}]}, "structures": {"about": "Positions in Å of the reacting groups and the atoms that hold them, with the vacuum along +z. The slab is periodic in its plane, so two bonded atoms may be printed a cell apart. The minima and saddles are r²SCAN+rVV10's.", "the path's start": "P4 2.09 4.14 15.98; P5 6.23 4.20 16.00; In7 0.09 5.60 15.53; In8 4.13 5.51 15.46; P10 2.05 10.00 15.84; In16 2.08 2.89 13.78; P20 4.16 7.27 13.63; Zn73 2.02 7.75 16.92; C74 3.84 7.28 17.57; H75 4.72 7.57 16.99; H76 3.89 7.96 18.43; H77 3.98 6.29 18.00; C78 0.15 7.27 17.53; H79 0.26 8.03 18.33; H80 -0.77 7.59 17.03; H81 -0.02 6.34 18.08", "the saddle": "P4 2.09 4.19 15.84; P5 6.23 4.12 15.99; In7 -0.10 5.39 15.26; In8 4.26 5.70 15.71; P10 2.08 10.02 15.97; In16 2.11 2.81 13.64; P20 4.18 7.24 13.68; Zn73 1.94 5.74 17.51; C74 4.20 6.93 17.59; H75 5.19 7.37 17.50; H76 3.49 7.76 17.63; H77 4.19 6.38 18.54; C78 0.97 6.79 18.80; H79 1.57 6.88 19.71; H80 0.80 7.79 18.40; H81 0.01 6.34 19.05", "the path's end": "P4 2.08 4.35 15.70; P5 6.24 4.10 16.01; In7 -0.13 5.48 15.24; In8 4.35 5.80 15.93; P10 2.09 10.04 15.97; In16 2.09 2.86 13.61; P20 4.17 7.19 13.74; Zn73 1.16 2.75 16.95; C74 4.04 6.99 17.71; H75 4.84 7.72 17.81; H76 3.09 7.52 17.64; H77 4.03 6.34 18.58; C78 0.34 1.37 18.01; H79 0.98 0.50 18.15; H80 0.11 1.78 19.00; H81 -0.62 1.05 17.59"}, "run_times": ["relaxations with the learned potential PET-MAD and D3(BJ) (72 atoms): 19 s on 8 vCPUs (AMD EPYC).", "search for the step's paths with the learned potential PET-MAD and D3(BJ) (81 atoms): 2,026 s on 16 vCPUs (Intel Xeon).", "r²SCAN+rVV10 relaxation in our DFT code, with the learned potential PET-MAD choosing the steps, 4 runs (72 to 81 atoms): 41 to 181 s each on 16 vCPUs (AMD EPYC, AMD EPYC 9755, Intel Xeon 6975P-C).", "r²SCAN+rVV10 single point in our DFT code, with a search for lower electronic states, 7 runs (72 to 81 atoms): 69 to 206 s each on 16 vCPUs (AMD EPYC, Intel Xeon).", "r²SCAN+rVV10 relaxation of a molecule in our DFT code, with the learned potential PET-MAD choosing the steps (9 atoms): 16 s on 8 vCPUs (AMD EPYC).", "r²SCAN+rVV10 single point of a molecule in our DFT code, with a search for lower electronic states (9 atoms): 17 s on 8 vCPUs (AMD EPYC).", "r²SCAN+rVV10 search for saddles and their ends in our DFT code, with the learned potential PET-MAD choosing the steps (81 atoms): 2,440 s on 16 vCPUs (AMD EPYC).", "rev-vdW-DF2 single point of a molecule in our DFT code, with a search for lower electronic states (9 atoms): 94 s on 8 vCPUs (Intel Xeon).", "RPBE single point of a molecule in our DFT code, with a search for lower electronic states (9 atoms): 56 s on 8 vCPUs (Intel Xeon).", "HSE06-D3(BJ) single point of a molecule in our DFT code, with a search for lower electronic states (9 atoms): 121 s on 8 vCPUs (Intel Xeon).", "ωB97M-V single point of a molecule in our DFT code, with a search for lower electronic states (9 atoms): 247 s on 8 vCPUs (Intel Xeon).", "rev-vdW-DF2 single point in our DFT code, with a search for lower electronic states (72 atoms): 60 s on 16 vCPUs (AMD EPYC).", "RPBE single point in our DFT code, with a search for lower electronic states (72 atoms): 41 s on 16 vCPUs (AMD EPYC).", "HSE06-D3(BJ) single point in our DFT code, with a search for lower electronic states (72 atoms): 20 s on one H200.", "ωB97M-V single point in our DFT code, with a search for lower electronic states (72 atoms): 55 s on one H200.", "rev-vdW-DF2 single points on 3 structures in our DFT code, with a search for lower electronic states (81 atoms): 247 s on 16 vCPUs (AMD EPYC).", "RPBE single points on 3 structures in our DFT code, with a search for lower electronic states (81 atoms): 327 s on 16 vCPUs (Intel Xeon).", "HSE06-D3(BJ) single points on 3 structures in our DFT code, with a search for lower electronic states (81 atoms): 1,688 s on 16 vCPUs (AMD EPYC).", "ωB97M-V single points on 3 structures in our DFT code, with a search for lower electronic states (81 atoms): 9,959 s on 16 vCPUs (AMD EPYC).", "r²SCAN+rVV10 force constants by finite differences in our DFT code, 4 runs (72 to 81 atoms): 354 to 1,247 s each on 16 vCPUs (AMD EPYC).", "r²SCAN+rVV10 force constants by finite differences in our DFT code (9 atoms): 778 s on 8 vCPUs (Intel Xeon)."]}